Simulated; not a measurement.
{"formula": "HfOS", "space_group": "P2_13", "property": "point defect", "of": {"defect": "Nb on Hf's site"}, "method": {"name": "HSE06 supercell at one k-point, with the atoms held where r²SCAN left them after a search in PBEsol, and corrected for its size", "program": "VASP 6.6.1, with our DFT code for the band gap and the permittivities, and pydefect 0.10.1 for the correction", "known_error": "Twenty donors' levels were 0.13 eV from measured ones on average, but the eight deeper than 0.1 eV were 0.3 off and the worst 1.2."}, "notes": ["Charges from +1 to −1 were calculated, in a supercell of 48 atoms whose images lie 9.8 Å apart. There, at one mean-value k-point, away from Γ, VASP relaxed eight defect structures with PBEsol, and then, with r²SCAN, the best at each charge that the defect held. A relaxation stops, often at its first step in the second functional, once it is predicted to gain under 4 meV more in the first or 8 meV in the second, and that gain is counted. One that runs out of steps may have up to 50 meV left. The size correction (after Kumagai and Oba) uses a static permittivity of 15.4.", "Where Nb has a partly filled d or f shell, its levels are less sure, since its structures and spins are r²SCAN's, and a hybrid too can misplace such a shell.", "Each charge's spin was chosen in PBEsol, at a k-point that splits degenerate levels, so a higher one may be the true one. Only the nearest neighbours are listed, so longer bonds may be left out.", "The remaining notes are on the crystal's structure and ground state.", "The gap in r²SCAN is typically 20 to 30% too narrow, by our tests.", "With spin–orbit coupling a gap in r²SCAN is usually too narrow, so it needn't be nearer the real one than the gap without."], "caution": "Some of these results are doubtful; see the notes after them.", "structure": {"cell": {"a": 5.681}, "sites": [["Hf", "4a", 0.32, 0.32, 0.32], ["O", "4a", 0.9048, 0.9048, 0.9048], ["S", "4a", 0.5812, 0.5812, 0.5812]], "relaxed_in": "r²SCAN", "starting_structure": "a calculated one from the Materials Project"}, "values": {"host_band_gap_eV": 4.01, "stable_charges": [1, 0, -1], "transition_levels": [{"charges": "+1/0", "above_valence_band_eV": 2.02, "below_conduction_band_eV": 1.99}, {"charges": "0/-1", "above_valence_band_eV": 2.58, "below_conduction_band_eV": 1.43}]}, "ground_state": {"method": "r²SCAN", "program": "our DFT code", "energy_above_hull_meV_per_atom": 0, "magnetic_order": "none"}, "notes_on_the_results": {"notes": ["VASP then ran HSE06 on three of the defect's structures and on the perfect cell, with the atoms held. Those are the states that were stable in r²SCAN or might become so, and the hybrid hasn't tested any other charge. The valence-band top is the perfect cell's highest level, moved by r²SCAN's step from its k-point to the true top, and the gap of 4.0 eV is HSE06's by our DFT code. These values leave out spin–orbit coupling, which narrows the ground state's gap by 0.11 eV.", "As the Fermi level rises through the gap, the defect's charge goes from +1 to 0, then −1. (+1/0) lies 2.02 eV above the valence-band top and 1.99 eV below the conduction-band bottom. (0/−1) lies 2.58 eV above the valence-band top and 1.43 eV below the conduction-band bottom.", "Counting from the valence-band top, the study from r²SCAN's energies, in the same gap, has (+1/0) at 2.13 eV; (0/−1) at 2.59 eV.", "At a charge of +1, it has 3 O at 2.02 Å and 4 S at 2.49 to 2.66 Å, where Hf had 3 O at 2.08 Å and 4 S at 2.57 to 2.71 Å. At a charge of 0, with one unpaired electron and 92% of the atoms' spin on one Nb, it has 3 O at 2.10 to 2.14 Å and 4 S at 2.54 to 2.69 Å, where Hf had 3 O at 2.08 Å and 4 S at 2.57 to 2.71 Å. At a charge of −1, with two unpaired electrons and 92% of the atoms' spin on one Nb, it has 3 O at 2.21 Å and 4 S at 2.62 to 2.66 Å, where Hf had 3 O at 2.08 Å and 4 S at 2.57 to 2.71 Å.", "HSE06 often makes so wide a gap too narrow, by a few tenths of an eV or, in the widest, by over 2 eV, so levels may lie further from one edge or both than is given, and one just inside the true gap may be missed.", "The remaining notes are on the crystal's structure and ground state.", "Learned potentials relaxed some other structures of this formula and put them higher, and DFT didn't calculate them, so one may still be lower."]}, "run_times": {"this_property": ["Our DFT code, r²SCAN single point (12 atoms, 54 k-points): 14 s on 4 vCPUs (Intel Xeon).", "Our DFT code, HSE06 single point with band energies (12 atoms, 32 k-points, bands at 2 k-points): 25 s on 16 vCPUs (AMD EPYC).", "Our DFT code, r²SCAN single point with band energies (12 atoms, 5×5×5 k-mesh, bands at 4 k-points): 9 s on 4 vCPUs (AMD EPYC).", "Our DFT code, r²SCAN DFPT Γ-point phonons, permittivity and Born charges with their ground state (12 atoms, 54 k-points, further k-points of its own for the field's response): 19 s on 16 vCPUs (AMD EPYC).", "pydefect, finite-size charge corrections, 10 runs: 3 to 4 s each on 4 vCPUs (AMD EPYC), summing to 31 s.", "Its runs, timed or not, include those on the perfect crystal, and the semilocal search for the defect's structures."]}}